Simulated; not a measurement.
{"formula": "Y3Ir2PdSn3", "space_group": "P-62m", "property": "plasma frequency and Fermi velocity", "method": {"name": "r²SCAN", "program": "The DFT code and BoltzTraP2 26.3.1", "known_error": "In our tests on 28 metals, its plasma frequencies missed the measured ones by 13% in the median and were mostly too high, most of all in the magnets Fe and FeSn, at 1.7 and 2.6 times the measured."}, "notes": ["BoltzTraP2 interpolated the bands from 108 irreducible k-points. The sums over the Fermi surface are at 300 K, without spin–orbit coupling. The plasma frequency is Drude's, unscreened. All electrons are taken to have one mean free path λ, which isn't calculated. Correlations that make electrons heavier are left out."], "values": {"plasma_frequency_eV": 3.74, "rms_fermi_velocity_1e5_m_per_s": 5.49, "resistivity_times_mean_free_path_1e-16_ohm_m2": 20.7, "lowest_plasma_frequency_eV": 2.59, "highest_plasma_frequency_eV": 5.34, "resistivity_times_mean_free_path_along_best_axis_1e-16_ohm_m2": 10.6, "resistivity_times_mean_free_path_along_worst_axis_1e-16_ohm_m2": 39.3}, "structure": {"cell": {"a": 7.567, "c": 3.848}, "sites": [["Y", "3f", 0.4062, 0, 0], ["Ir", "2d", "1/3", "2/3", 0.5], ["Pd", "1a", 0, 0, 0], ["Sn", "3g", 0.733, 0, 0.5]], "relaxed_in": "r²SCAN", "starting_structure": "a calculated one from the Open Quantum Materials Database"}, "ground_state": {"method": "r²SCAN", "program": "dft", "energy_above_hull_meV_per_atom": 21, "magnetic_order": "none"}, "notes_on_the_results": {"notes": ["The plasma frequency is 2.59 eV in the ab plane and 5.34 along c, with a root mean square of 3.74. On their own k-mesh, these sums have 0.38 states per eV and atom at the Fermi level.", "The resistivity times λ is 39.3 × 10⁻¹⁶ Ω m² in the ab plane and 10.6 along c, with a harmonic mean of 20.7."]}, "run_times": {"this_property": ["r²SCAN single point with band energies, 2 runs (9 atoms, 270 k-points): 24 s (bands at 49 k-points) and 33 s (bands at 108 k-points) on 4 vCPUs (AMD EPYC).", "r²SCAN single point with band energies (9 atoms, 270 k-points, bands at 320 k-points): 27 s on 16 vCPUs (AMD EPYC).", "BoltzTraP2, band interpolation and Boltzmann transport, 2 runs (9 atoms, 6 bands): 4 s (49 irreducible k-points) and 4 s (108 irreducible k-points) on 4 vCPUs (AMD EPYC).", "Together these used 12 vCPU-minutes."]}}